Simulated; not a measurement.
{"formula": "PrNdCu2O2S2", "space_group": "P4mm", "property": "electric field gradients and quadrupole couplings", "method": {"name": "r²SCAN", "program": "our DFT code", "known_error": "In our tests on 74 crystals, 83 quadrupole couplings of various elements lay typically 10% from the measured ones, and within 25% four times in five, though small ones can be far off."}, "notes": ["The gradients are for atoms at rest. Vzz is the tensor's principal value of largest size. A coupling is the size of eQVzz/h, for the isotope's tabulated quadrupole moment Q (Stone, IAEA, INDC(NDS)-0833, 2021). A site's number counts its element's sites in the structure's order.", "Any hyperfine field from the 4f moments of Pr and Nd is left out.", "The remaining notes are on the crystal's structure and ground state.", "Pr and Nd are calculated as trivalent, with their 4f electrons held in the core, so those moments and levels are left out. Their PAW files are pslibrary's, regenerated with an added f projector that was set by agreement with VASP.", "Pr's filled 4f level can really lie above the anions' bands, and narrow the gap greatly.", "r²SCAN puts Cu's and Ag's filled d levels too high, so such a compound's gap is typically 0.6 to 1.1 eV too narrow, and can close."], "values": {"sites": {"Pr": {"Vzz_1e21_V_per_m2": null}, "Nd": {"Vzz_1e21_V_per_m2": null}, "Cu": {"Vzz_1e21_V_per_m2": 0.55, "asymmetry": 0.67, "Vzz_axis": "along c", "isotope": "63Cu", "quadrupole_coupling_size_MHz": 2.93, "highest_NQR_line_MHz": 1.57}, "O": {"Vzz_1e21_V_per_m2": 1.23, "asymmetry": 0.15, "isotope": "17O", "quadrupole_coupling_size_MHz": 0.764, "highest_NQR_line_MHz": 0.228}, "S1": {"Vzz_1e21_V_per_m2": -1.73, "asymmetry": 0.0, "isotope": "33S", "quadrupole_coupling_size_MHz": 2.9, "highest_NQR_line_MHz": 1.45}, "S2": {"Vzz_1e21_V_per_m2": -1.35, "asymmetry": 0.0, "isotope": "33S", "quadrupole_coupling_size_MHz": 2.26, "highest_NQR_line_MHz": 1.13}}}, "structure": {"cell": {"a": 3.943, "c": 8.472}, "sites": [["Pr", "1a", 0, 0, 0], ["Nd", "1b", 0.5, 0.5, 0.2931], ["Cu", "2c", 0.5, 0, 0.6457], ["O", "2c", 0.5, 0, 0.1491], ["S", "1a", 0, 0, 0.4846], ["S", "1b", 0.5, 0.5, 0.8092]], "relaxed_in": "r²SCAN", "starting_structure": "a calculated one from the Open Quantum Materials Database"}, "ground_state": {"method": "r²SCAN", "program": "our DFT code", "energy_above_hull_meV_per_atom": 8, "magnetic_order_without_4f_moments": "none"}, "notes_on_the_results": {"notes": ["In 10²¹ V/m², Vzz comes out as +6.05 (asymmetry 0.00) at Pr and +8.25 (asymmetry 0.00) at Nd. That isn't given as a value, since the 4f electrons are frozen as a round shell, which leaves out their own gradient.", "By Löwdin's projections, Cu's d orbitals hold 9.83 electrons, and dxy + dx²−y² − (dxz + dyz)/2 − dz² is 0.00, with z along the axis of Vzz. These counts move charge from anions to cations, so they compare only between sites with like neighbours, and to about 0.03 electron. A positive imbalance makes Vzz more positive, but uneven p orbitals, which aren't counted, often outweigh it."]}, "run_times": {"this_property": ["Our DFT code, r²SCAN single point with electric field gradients (8 atoms, 294 k-points): 14 s on 4 vCPUs (Intel Xeon).", "Our DFT code, r²SCAN single point (8 atoms, 294 k-points): 16 s on 4 vCPUs (Intel Xeon).", "Together these used 2.0 vCPU-minutes."]}}